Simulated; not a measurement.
{"material": "amorphous Ge₃₂S₃₈Te₃₀", "nominal_atomic_percent": {"Ge": 32.0, "S": 38.0, "Te": 30.0}, "how_its_cells_were_made": "A learned potential (a NEP) cooled 6 melts of about 100 atoms (starting temperature 1200 K) at 0.7 K/ps, under 0.3 GPa, and another, PET-MAD, annealed them. VASP, in r²SCAN+rVV10 without spin, then relaxed each glass's atoms and volume at 0 K. The melts were cooled under a load, which was chosen to bring six trial glasses near their measured densities. So fast a quench leaves more disorder than a real glass has, and the composition may really crystallise or unmix.", "cell": "Number 1 of 6. One cell's values scatter about the glass's.", "atoms_in_the_cell": {"Ge": 32, "S": 38, "Te": 30}, "structure": {"method": "A learned potential's quench, last relaxed in r²SCAN+rVV10 by our DFT code.", "cubic_cell_side_angstrom": 14.457, "positions_angstrom": {"Ge": [[3.15, 8.52, 11.33], [13.5, 12.04, 9.47], [9.12, 3.22, 8.78], [1.79, 2.67, 2.91], [6.98, 0.97, 10.34], [13.34, 11.01, 6.13], [11.79, 14.09, 5.41], [8.93, 1.39, 3.61], [3.65, 3.95, 8.78], [2.88, 0.63, 0.22], [14.08, 7.73, 4.46], [10.83, 5.83, 6.8], [11.91, 8.32, 1.71], [12.85, 9.16, 11.2], [8.35, 4.22, 1.88], [6.63, 9.84, 11.55], [14.4, 7.37, 1.52], [7.21, 10.55, 5.83], [1.89, 7.09, 12.93], [5.62, 1.99, 2.39], [14.17, 4.09, 3.0], [3.73, 8.51, 1.47], [11.5, 5.06, 10.09], [3.03, 11.38, 1.9], [11.28, 2.53, 1.22], [8.68, 9.7, 2.66], [14.2, 6.04, 10.69], [6.98, 12.2, 9.01], [9.36, 9.63, 13.7], [4.09, 9.36, 4.74], [8.55, 12.56, 12.06], [8.88, 7.33, 3.37]], "S": [[12.33, 5.95, 11.94], [8.21, 1.22, 8.51], [6.03, 10.23, 9.42], [10.33, 3.25, 10.65], [9.87, 0.81, 1.67], [4.99, 7.97, 3.25], [11.94, 10.51, 9.43], [0.04, 8.03, 13.67], [10.3, 3.54, 6.98], [1.82, 9.46, 2.2], [0.18, 8.09, 10.03], [12.44, 2.59, 3.14], [9.02, 12.28, 9.88], [13.48, 4.66, 9.07], [7.11, 12.57, 6.81], [6.55, 11.78, 12.63], [5.23, 8.32, 12.31], [8.88, 3.6, 3.94], [4.5, 10.38, 0.53], [4.67, 0.19, 1.46], [7.25, 11.1, 3.67], [5.47, 9.29, 6.48], [7.45, 6.22, 2.0], [6.81, 0.69, 3.79], [13.76, 5.14, 1.11], [10.19, 11.72, 13.33], [10.27, 6.54, 9.0], [6.87, 2.94, 0.8], [10.91, 8.12, 14.11], [5.57, 13.81, 9.69], [7.66, 9.65, 0.66], [10.14, 4.35, 0.59], [8.64, 8.88, 11.71], [11.39, 12.11, 6.39], [1.49, 5.18, 11.77], [11.0, 6.74, 3.15], [9.63, 0.29, 5.4], [1.72, 2.44, 0.66]], "Te": [[2.26, 6.19, 7.59], [7.08, 4.86, 9.19], [2.76, 11.1, 11.11], [0.77, 0.72, 10.96], [3.42, 6.21, 0.36], [5.41, 3.02, 11.01], [9.28, 9.29, 6.63], [11.06, 10.61, 2.65], [1.9, 8.52, 5.92], [3.65, 0.62, 6.2], [1.41, 12.95, 0.64], [5.66, 3.89, 7.02], [8.24, 6.85, 5.91], [13.05, 13.88, 3.12], [4.09, 3.79, 3.51], [3.79, 11.9, 4.33], [3.52, 0.67, 12.14], [13.5, 14.38, 13.07], [0.12, 11.37, 11.81], [2.16, 1.83, 8.17], [13.39, 0.95, 6.99], [12.84, 8.53, 6.69], [12.51, 0.14, 9.47], [1.53, 0.48, 4.4], [12.47, 2.44, 13.4], [8.27, 0.61, 12.57], [4.13, 7.36, 9.21], [14.22, 11.4, 3.69], [0.83, 11.91, 7.63], [14.08, 5.19, 5.33]]}}, "density": {"method": "The volume that VASP's r²SCAN+rVV10 gave after the learned potential's quench.", "known_error": "It was about 4% under the measured density in 32 chalcogenide glasses and films.", "g_per_cm3": 4.05}, "thermal_conductivity": {"method": "Calculated by the harmonic theory of Allen and Feldman, in r²SCAN+rVV10 without spin, by our plane-wave PAW DFT code. That relaxed the cell's atoms again at its volume, to 0.003 eV/Å, and found its force constants by perturbation theory, at 300 eV and Γ. They were interpolated to 4×4×4 wavevectors, with the long-ranged forces of the Born charges. A mode's diffusivity sums its couplings to the others by the heat flux, and we gave that sum's delta function a Gaussian's standard deviation of 0.45 meV, which is four spacings of the lower half of the modes. The modes have Bose–Einstein statistics, and the structure is frozen at every temperature. Anharmonicity, the long free paths of sound waves, any electrons' heat and a film's interfaces are left out.", "known_error": "It usually reads low, and it failed its check on changes. For about 35 chalcogenide glasses and films at room temperature, it gave a median of about 0.75 of the measured value, and 0.6 to 1.15 for eight in ten. Most bulk selenides read about 0.7, as did Ge₂Sb₂Te₅, the best-measured film, while one laboratory's films and two Te-rich glasses mostly read high. It followed the changes among bulk Ge–Ga–Se glasses, but among like tellurides it did worse than assuming none. Other temperatures are unchecked, and many such glasses soften or crystallise below 600 K.", "at_300_k_w_per_m_k": 0.164, "along_x_y_and_z_at_300_k_w_per_m_k": [0.185, 0.141, 0.167], "by_temperature_w_per_m_k": {"100 K": 0.142, "150 K": 0.153, "200 K": 0.159, "250 K": 0.162, "300 K": 0.164, "400 K": 0.166, "500 K": 0.167, "600 K": 0.168}}, "dielectric_response": {"method": "Perturbation theory in r²SCAN+rVV10 by our DFT code, on one shifted k-point, with the ions' part from the harmonic modes at Γ. One soft mode can dominate that part in a cell.", "known_error": "These weren't checked against measurements, and defect levels in a quenched cell's gap can inflate them. In 99 chalcogenide cells the electronic constant was a median 6% above that of a method in VASP, and the static one 9%. In this cell, the program warned that the k-points may be too few for this response.", "electronic_dielectric_constant": 8.69, "static_dielectric_constant": 15.2, "mean_born_charges_e": {"Ge": 2.48, "S": -1.77, "Te": -0.41}}, "run_times": ["r²SCAN+rVV10 relaxation, perturbation theory with a field and Allen–Feldman sums in our DFT code (100 atoms): 944 s on 16 vCPUs (AMD EPYC)."]}